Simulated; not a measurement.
{"formula": "YGeSe", "space_group": "I4/mmm", "property": "Bader charges", "method": {"name": "r²SCAN, with Bader's analysis of the density", "program": "our DFT code", "known_error": "In our tests on over 100 crystals, our DFT code's and VASP's mean charges of an element differed by 0.01 e in the median, and by about 0.3 e at most, in perchlorates, where our DFT code's match a calculation with all the electrons."}, "notes": ["A Bader charge is not an oxidation state: in a salt it's usually smaller, and in an alloy it also counts how the atoms share the space.", "Our own script averages the atoms' charges, and gives any maximum of the density on a bond between two like atoms of a non-metal or metalloid to those atoms.", "Electrons between the atoms, as in an electride, count as an atom's unless the density has a maximum there."], "structure": {"cell": {"a": 3.859, "c": 18.243}, "sites": [["Y", "4e", 0, 0, 0.1422], ["Ge", "4c", 0, 0.5, 0], ["Se", "4e", 0, 0, 0.311]], "relaxed_in": "r²SCAN", "starting_structure": "a calculated one from the Alexandria database"}, "values": {"mean_charges_e": {"Y": 1.85, "Ge": -0.55, "Se": -1.3}, "mean_basin_volumes_Å3": {"Y": 15.1, "Ge": 24.3, "Se": 28.6}}, "ground_state": {"method": "r²SCAN", "program": "our DFT code", "energy_above_hull_meV_per_atom": 120, "magnetic_order": "none"}, "run_times": {"this_property": ["Our DFT code, r²SCAN single point with Bader charges (6 atoms, 675 k-points): 26 s on 4 vCPUs (Intel Xeon)."]}}